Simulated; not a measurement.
{"film": "amorphous In–Ga oxide (In:Ga = 1:2)", "defect": "one Cl in place of an O", "series": "Cl atoms in place of O in amorphous In–Ga oxide (In:Ga = 1:2), from site to site", "method": "Plane-wave PAW DFT in our DFT code, at the one k-point (¼, ¼, ¼) and at the film's own fixed lattice. r²SCAN found the structures, with the middle of a smooth cutoff at 330 eV in the searches and then at 540 eV. HSE06, DD-PBE0 and HISS are single points at those structures, at 510 eV. DD-PBE0 has 1/ε∞ = 0.284 of exact exchange, by the film's calculated ε∞, and HISS is a double range-separated hybrid. An even number of electrons was relaxed without spin, and then tested for a lower magnetic state in r²SCAN, but not in the hybrids. \"HSE06, relaxed\" is no single point, but has each structure converged again in HSE06. At each charge DFT relaxed starting structures about the site. Where a first round of those gave a form of the wanted sort, with an even number of electrons, a learned potential proposed more. The lowest form of that sort was taken, which needn't be the lowest in the cell. Where hops were searched, it then settled, step by step, into any lower minimum that it reaches with its charge kept, either over less than 0.2 eV or, if that minimum is no hop away, by a way no higher than its lowest hop. The film wasn't annealed about it. At +1 it's the ion Cl⁻ at the chosen O's site, or within 2.5 Å of it. At −1, r²SCAN searched for a form that traps two further electrons on metals, of which one lies within 4.2 Å of that site or of the ion. Where there is none, or the level (+1/−1) lies over the conduction edge, it's a shallow donor as far as this search shows, and any such trap is at most metastable. Its starts had the ion at or beside its site, so that form and level are for an ion that has had no time to diffuse away. Parting into a neutral vacancy and a distant ion is often lower, and is estimated apart, where both were calculated. That adds the vacancy's formation energy to that of the added ion that is its cell's lowest in r²SCAN, with no interaction or barrier. Charge 0 wasn't searched, since all three traps of one electron that we tested gave it to the band in a larger cell. A formation energy has the Fermi level at the same method's conduction edge, counts Cl from ½Cl₂ and O from ½O₂ at rest, and has Kumagai and Oba's correction for a charge's images. A level (q/q′) is the Fermi level at which those charges' lowest forms tie. Unless they say otherwise, levels are counted from the same method's conduction edge in the perfect cell, with its atoms at rest, so a positive one is in the band. The valence edge is that cell's highest filled level, and a level under it means that the holes would rather be in the band. Two charges' forms may lie at different places, and what is calculated from both then includes the energy of that move. The edges are from a 2×2×2 mesh through Γ. Electrons that spread over more than a quarter of the atoms are the band's, and give no value. Atoms' charges and spins, lengths and harmonic wavenumbers are r²SCAN's, the last with all but the defect's own atoms held. A free energy adds the ideal gases, those atoms' modes and an O₂'s spin states, less the chosen O's three modes for each O of the film that those atoms include or replace, and no other change in the film's vibrations or edges. To see whether the glass itself had relaxed, each of r²SCAN's forms was undone and relaxed, which can miss a gain. A form one hop away wasn't, and may include one. It's the end of a hop that was recorded, and others may end lower. In, Ga and Zn count as bonded to O, F or N within 2.65, 2.35 and 2.5 Å, and to Cl within 0.35 more. Two anions are bonded within 2.1 Å, or 2.3 with Cl. A metal's count of O leaves out an added O₂. Its bond to O is broken or made if it passes that length by 0.15 Å on both sides. Coordinates are in Å from the middle of the defect's anions, or from the O that has most of a lone hole, as are a form's distances to the chosen site and to other forms. The film's change leaves out any atom that is added or taken out, with its bonds.", "film's_making": "The film is modelled by 8 cubic, periodic and stoichiometric cells of 180 atoms, with no surface and no hydrogen of their own. A learned potential cooled each from a melt, at 10 K/ps from 1,900 to 700 K, at no pressure. r²SCAN relaxed the cells to zero pressure, though a cube keeps a shear stress of about 1 GPa, and aged them: it put a vacancy (neutral, and +2) or a proton at each O, or a hydride beside each metal atom, relaxed, undid that and relaxed again, and kept any form that was over 0.04 eV lower with no O–O or metal–metal bond. A wider search can still find lower ones. A sputtered or ALD film isn't made so, and its structure may differ.", "known_errors": "At 30 sites of ten such defects in three compositions, r²SCAN's search was repeated with up to twice the starts and other random shakes. Of their 55 forms, 51 kept their energy within 0.05 eV. The other four differed by 0.3 to 0.5 eV (20 to 35% of r²SCAN's mean gap), two each way, so a search can miss a lower form. The two that fell were among the five traps beside F or Cl, so the level (+1/−1) may well be too high, there by 0.15 eV. In cells four times as large, relaxed again in r²SCAN at the lower cutoff and with no new search, 55 formation energies moved by 0.13 eV, and 39 levels by 0.12 (root mean squares; both about 9% of that gap). Those of charged added O, of two holes and of two trapped electrons moved by up to 0.5. At the same structures, 16 r²SCAN levels differed in VASP by 0.04 eV, and 47 formation energies by 0.08 (root mean squares; 3 and 6% of that gap). At 15 sites this defect's formation energy at +1 was higher there, by 0.13 eV (9%) on average, for a reason that we haven't traced. From each method's conduction edge, 27 two-electron levels of added O, and of N, F or Cl in an O's place, lay on average 0.60 eV higher in r²SCAN than in the RPA with G₀W₀'s edge, and 0.42 higher in HSE06 (20 and 14% of G₀W₀'s gap). DD-PBE0's and HISS's differed from the RPA's by 2 and 4% of it (root mean squares).", "lab_check": "No energy or level of this defect in an amorphous film was compared with a measurement, so those and their trends with composition are unchecked. In crystals, the enthalpies of making ZnCl₂, GaCl₃ and InCl₃ from their metals' oxides and Cl₂, with O₂ given off, were compared with measured ones, at 298 K and with r²SCAN's harmonic modes. HSE06's were 0.06 eV off for each Cl (a root mean square; 25% of these small enthalpies), within our bar of 0.2 eV, r²SCAN's 28%, DD-PBE0's 24% and HISS's 9%. HSE06's changes between metals were off by 12% of the measured changes, within our bar of 50%. None has dispersion, which would lower these open crystals, so errors may cancel there. HSE06's gap of amorphous InGaZnO₄ is 21% under measured ones, and DD-PBE0's and HISS's are 8 to 9% over.", "cell": {"atoms": "In24 Ga48 O108", "side_Å": 13.11, "film's_density_g/cm³": 5.82}, "site": "cell 7, site 105 (Ga3), an O that was chosen at random, apart from its cell's others", "that_O_in_the_perfect_film": {"its_metals_(and_how_many_O_each_has)": "Ga at 1.86 Å (5 O), Ga at 1.87 Å (4 O), Ga at 2.06 Å (5 O)", "Bader_charge_e": -1.33, "electron's_potential_energy_over_the_mean_at_O_eV": 0.11, "atoms_within_3.5_Å_of_it_xyz": "O 0.00 0.00 0.00; Ga 1.41 1.08 -0.57; Ga -0.68 -1.73 -0.17; Ga -1.79 0.84 0.57; O -2.18 -1.06 0.70; O -1.32 2.38 -0.45; O 1.43 0.03 -2.39; O -1.15 1.17 2.30; O 1.25 2.36 1.06; O 2.89 -0.12 -0.06; Ga 0.02 -0.12 2.94; Ga 2.21 -1.80 0.87; O 0.52 -2.83 0.78; O -0.45 -2.36 -1.94; O 1.69 -0.86 2.47; Ga -0.01 -0.89 -3.12; O -1.43 0.16 -3.00; Ga -0.10 3.44 0.41"}, "cell's_gap_eV": {"r²SCAN": 1.77, "HSE06": 2.87, "DD-PBE0": 3.91, "HISS": 3.87, "HSE06, relaxed": 2.91}, "calculated_static_permittivity_in_the_correction": 12.8, "charges": [{"charge": "+1", "starting_structures": "26", "it_is": "a chloride ion", "its_anions": [{"atom": "Cl", "its_metals_(and_how_many_O_each_has)": "Ga at 2.30 Å (4 O), Ga at 2.64 Å (4 O)", "Bader_charge_e": -0.63}], "from_the_chosen_site_Å": 0.48, "film's_change": {"furthest_move": "Ga by 3.02 Å", "move_over_0.5_Å": "2 Ga, 1 In and 1 O", "bonds_broken": "2 In–O and 3 Ga–O", "bonds_made": "3 In–O and 5 Ga–O"}, "atoms_within_3.5_Å_xyz": "Cl 0.00 0.00 0.00; Ga 1.51 1.61 -0.65; Ga 1.99 -1.52 0.84; O -2.66 -0.52 0.56; Ga -2.35 1.30 0.67; Ga -0.12 0.30 2.75; O 1.28 0.55 -2.50; O 1.52 -0.53 2.44; O 2.89 0.39 -0.22; O -1.37 1.58 2.21; O 1.08 2.78 0.91; O -0.50 -2.02 -2.33; O -1.69 2.63 -0.45; O 0.77 -2.98 0.91; Ga -0.12 -0.44 -3.20; O 2.37 -2.10 -1.03", "its_own_atoms'_wavenumbers_cm⁻¹": [292, 204, 180], "formation_energy_eV": {"r²SCAN": 1.22, "HSE06": 1.49, "DD-PBE0": 1.88, "HISS": 1.87, "HSE06, relaxed": 1.53}, "of_which_the_images'_correction_in_r²SCAN_eV": 0.07, "to_add_for_a_free_energy_eV": {"against": "1 bar of Cl₂ and 0.2 bar of O₂", "100 °C": -0.04}}, {"charge": "−1", "starting_structures": "47, of which 29 shared their charge with a band, or had no bond to hold it", "it_is": "a chloride ion, with two electrons trapped near it", "its_anions": [{"atom": "Cl", "its_metals_(and_how_many_O_each_has)": "Ga at 2.27 Å (3 O)", "Bader_charge_e": -0.64}], "trapped_electrons": {"of_the_highest_filled_level": "Ga with 3 O has 38% (and gains 0.93 e), Ga with 4 O has 8% (and gains 0.20 e)", "closest_of_those_metals": "Ga–Ga at 2.96 Å, against 4.95 in the perfect film"}, "from_the_chosen_site_Å": 0.43, "film's_change": {"furthest_move": "Ga by 2.65 Å", "move_over_0.5_Å": "1 Ga and 4 O", "bonds_broken": "1 In–O and 3 Ga–O", "bonds_made": "2 In–O and 3 Ga–O"}, "atoms_within_3.5_Å_xyz": "Cl 0.00 0.00 0.00; Ga 1.56 1.58 -0.49; Ga 2.02 -1.58 0.93; Ga -2.34 1.32 0.77; O -2.73 -0.46 0.63; O 1.33 0.40 -2.51; Ga -0.16 0.27 2.87; O 1.48 -0.56 2.47; O 2.94 0.35 -0.13; O -1.33 1.61 2.30; O -1.65 2.66 -0.36; O 1.15 2.76 1.01; O -0.42 -2.11 -2.33; O 0.82 -3.07 0.97; Ga -0.03 -0.59 -3.31; O 2.43 -2.16 -0.91", "its_own_atoms'_wavenumbers_cm⁻¹": [292, 197, 167], "trapped_electrons'_Kohn–Sham_level_from_the_conduction_edge_eV": {"r²SCAN": -0.37, "HSE06": -0.88, "DD-PBE0": -1.77, "HISS": -1.36, "HSE06, relaxed": -0.94}, "formation_energy_eV": {"r²SCAN": 3.13, "HSE06": 3.15, "DD-PBE0": 2.75, "HISS": 3.11, "HSE06, relaxed": 3.1}, "of_which_the_images'_correction_in_r²SCAN_eV": 0.1, "to_add_for_a_free_energy_eV": {"against": "1 bar of Cl₂ and 0.2 bar of O₂", "100 °C": -0.04}}], "between_the_charges'_forms_in_r²SCAN_Å": {"+1 and −1": 0.1}, "levels_from_the_conduction_edge_eV": {"(+1/−1)": {"r²SCAN": 0.96, "HSE06": 0.83, "DD-PBE0": 0.43, "HISS": 0.62, "HSE06, relaxed": 0.78}}, "stablest_of_these_charges_at_the_conduction_edge,_before_any_hop": {"r²SCAN": "+1", "HSE06": "+1", "DD-PBE0": "+1", "HISS": "+1", "HSE06, relaxed": "+1"}, "those_methods_agree_on_it": true, "formation_energy_of_this_site's_bare_vacancy,_before_any_settling_elsewhere,_by_charge_eV": {"+2": {"r²SCAN": 3.38, "HSE06": 3.52, "DD-PBE0": 4.42, "HISS": 4.55, "HSE06, relaxed": 3.56}, "0": {"r²SCAN": 4.05, "HSE06": 3.83, "DD-PBE0": 3.9, "HISS": 4.24, "HSE06, relaxed": 3.82}}, "energy_of_filling_it_from_½Cl₂,_with_electrons_at_the_conduction_edge_eV": {"from charge 0 to +1": {"r²SCAN": -2.83, "HSE06": -2.34, "DD-PBE0": -2.01, "HISS": -2.36, "HSE06, relaxed": -2.29}, "from charge +2 to +1": {"r²SCAN": -2.17, "HSE06": -2.03, "DD-PBE0": -2.54, "HISS": -2.68, "HSE06, relaxed": -2.03}}, "if_it_parts_into_that_vacancy_and_a_distant_ion": {"added_ions_compared_in_this_cell": 1, "formation_energy_of_the_lowest_at_−1_eV": {"r²SCAN": -0.79, "HSE06": -0.64, "DD-PBE0": -1.14, "HISS": -1.29, "HSE06, relaxed": -0.67}, "its_sum_with_the_neutral_vacancy's_eV": {"r²SCAN": 3.26, "HSE06": 3.19, "DD-PBE0": 2.75, "HISS": 2.95, "HSE06, relaxed": 3.15}, "that_sum_over_the_searched_form_at_−1_eV": {"r²SCAN": 0.13, "HSE06": 0.03, "DD-PBE0": 0.0, "HISS": -0.16, "HSE06, relaxed": 0.05}, "level_(+1/−1)_with_that_sum,_from_the_conduction_edge_eV": {"r²SCAN": 1.02, "HSE06": 0.85, "DD-PBE0": 0.44, "HISS": 0.54, "HSE06, relaxed": 0.81}}, "notes": ["At charge −1, in r²SCAN, the highest filled level lies within 0.55 eV of the conduction edge, so in a larger cell the band may take its electrons.", "At charge +1, the film doesn't go back once the defect is undone, but in r²SCAN stays 0.46 eV over where it began.", "At charge −1, the film doesn't go back once the defect is undone, but in r²SCAN stays 0.46 eV over where it began.", "In r²SCAN, HSE06, DD-PBE0, HISS and relaxed HSE06 it's a shallow donor here, unless the ion can leave its site behind, and this form at −1 is at most metastable."], "note_on_the_runs": "A run of rough relaxations has up to four, with the time of all and the steps of the longest.", "run_times": ["rough r²SCAN relaxations of a search, in our DFT code, 36 runs (180 atoms): 140 to 3,339 s each on 4 vCPUs (AMD EPYC, Intel Xeon).", "relaxations with a learned potential, and not DFT (180 atoms): 6 s on one shared H100.", "r²SCAN relaxation and single point, in our DFT code, 4 runs (180 atoms): 209 to 405 s each on 8 vCPUs (AMD EPYC, Intel Xeon).", "single points in HSE06, DD-PBE0, HISS, with the search for lower states, in our DFT code, 2 runs (180 atoms): 42 to 56 s each on one H100.", "HSE06 relaxation and single point, in our DFT code, 2 runs (180 atoms): 28 to 35 s each on one H100.", "r²SCAN force constants by finite differences, in our DFT code, 3 runs (180 atoms): 238 to 553 s each on 8 vCPUs (AMD EPYC, Intel Xeon).", "the molecule Cl₂ in each method, with its modes, in our DFT code (2 atoms): 572 s on 8 vCPUs (Intel Xeon).", "the molecule O₂ in each method, in our DFT code (2 atoms): 44 s on one H200.", "rough r²SCAN relaxations of a search, in our DFT code (180 atoms): 8 s on one H200.", "r²SCAN relaxation and single point, in our DFT code (180 atoms): 14 s on one H200.", "single points in HSE06, DD-PBE0, HISS, with the search for lower states, in our DFT code (180 atoms): 48 s on one H200.", "HSE06 relaxation and single point, in our DFT code (180 atoms): 20 s on one H200.", "single points in r²SCAN, HSE06, DD-PBE0, HISS, with the search for lower states, in our DFT code (180 atoms): 136 s on one H200.", "single points in HSE06, with the search for lower states, in our DFT code (180 atoms): 41 s on one H200."]}